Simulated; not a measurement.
{"formula": "Cd3Te2Se", "space_group": "Cc", "property": "surface energy and band edges", "of": {"face": "(0 0 1)", "terminations": ["2 Cd, with Te2Se at 0.87 Å beneath it as cut", "Cd, with Te2Se at 2.67 Å beneath it as cut"]}, "method": {"name": "r²SCAN+rVV10 on a slab, with HSE06 for the band edges that are marked so", "program": "dft", "known_error": "We haven't tested such a face's values against measurement."}, "notes": ["The surface stress is rough: in our test on one face of a metal, it went from 0.8 to 1.9 N/m with the mesh and the thickness.", "The cut parts a slightly buckled plane of atoms, and a face that ends in the whole plane can have very different values.", "The cut breaks 7.6 Cd–Te (2.81 to 2.83 Å) and 1.9 Cd–Se (2.66 Å) bonds per nm², for the two new faces together.", "The slab's two sides differ, so its energy and stress are their means, and any pair of numbers is in the order of the terminations.", "The slab is bare and stoichiometric. A learned potential (PET-OMat) chose its cut and starting positions, from which r²SCAN+rVV10 relaxed it, with its middle held. A reconstruction may have been missed.", "The remaining notes are on the crystal's structure and ground state.", "Without spin–orbit coupling, a narrow gap in r²SCAN+rVV10 of a compound of Sb, Te, Hg or Tl can be too wide as well as too narrow.", "With spin–orbit coupling a gap in r²SCAN+rVV10 is usually too narrow, so it needn't be nearer the real one than the gap without."], "caution": "Some of these results are doubtful; see the notes after them.", "values": {"mean_surface_energy_J_per_m2": 0.61, "ionisation_energy_eV": null, "electron_affinity_eV": null, "mean_tensile_surface_stress_averaged_over_directions_N_per_m": 0.5, "outer_atoms_move_out_from_slab_middle_A": [{"Cd": -0.84}, {"Cd": -1.45}]}, "structure": {"cell": {"a": 7.808, "b": 13.531, "c": 7.801, "beta": 109.37}, "sites": [["Cd", "4a", 0, 0.0756, 0], ["Cd", "4a", 0.0038, 0.2404, 0.5182], ["Cd", "4a", 0.0236, 0.4164, 0.0196], ["Te", "4a", 0.3831, 0.0846, 0.1373], ["Te", "4a", 0.3844, 0.2533, 0.6368], ["Se", "4a", 0.3839, 0.42, 0.138]], "relaxed_in": "r²SCAN+rVV10", "starting_structure": "a calculated one from the Alexandria database", "slab": {"atoms": 36, "thickness_A": 22.1, "surface_cell": {"a": 7.81, "b": 7.81, "gamma": 60.0}}}, "ground_state": {"method": "r²SCAN+rVV10", "program": "dft", "energy_above_hull_meV_per_atom": 7, "magnetic_order": "none"}, "notes_on_the_results": {"notes": ["Once relaxed, the slab seems to have an electric field inside, which tilts its levels from one face to the other. So its levels are unreliable, and aren't given as values.", "Relaxing forms new Cd–Te bonds of 2.84 Å in place of severed ones.", "It moves Cd atoms by up to 2.8 Å, so the values are of a face that has rearranged, and may no longer end as it was cut.", "The slab has no gap, because its faces have states of their own or charge passes between them. Moments or a larger reconstruction could open a gap and lower the energy.", "The values leave out spin–orbit coupling, which takes the crystal's gap from 1.05 to 0.84 eV, and can move both band edges.", "Another cut of this face, which the learned potential puts about as low or lower, wasn't calculated to the end or failed a check."]}, "run_times": {"this_property": ["The learned potential PET-OMat, first guess at the structure, which DFT may not use (12 atoms): 7 s on 4 vCPUs (Intel Xeon).", "The learned potential PET-OMat, screening and relaxations of candidate slabs, 3 runs (at most 128 atoms): from 69 s (1 face) to 6.7 min (15 faces) on 16 vCPUs, summing to 9.7 min.", "r²SCAN+rVV10 single point, 6 runs: from 31 s (24 atoms, 4 k-points, cell with vacuum) to 4.0 min (24 atoms, 24 k-points) on 4 vCPUs, summing to 9.8 min.", "r²SCAN+rVV10 single point, 12 runs: from 23 s (60 atoms, 1 k-point, cell with vacuum) to 3.8 min (72 atoms, 6 k-points, cell with vacuum) on 16 vCPUs, summing to 18 min.", "r²SCAN+rVV10 single point, 2 runs: 9 s (24 atoms, 252 k-points) and 13 s (72 atoms, 28 k-points, cell with vacuum) on one H100 GPU.", "r²SCAN+rVV10 single point, 3 runs: from 22 s (12 atoms, 36 k-points) to 60 s (24 atoms, 9 k-points, cell with vacuum) on 4 vCPUs, summing to 1.8 min.", "r²SCAN+rVV10 single point (24 atoms, 9 k-points, cell with vacuum): 15 s on 16 vCPUs (AMD EPYC).", "r²SCAN+rVV10 relaxation in a fixed cell (24 atoms, 9 k-points, cell with vacuum, 4 steps): 5 s on one H100 GPU.", "r²SCAN+rVV10 relaxation in a fixed cell (24 atoms, 9 k-points, cell with vacuum, 5 steps): 2.8 min on 4 vCPUs (Intel Xeon Platinum 8488C).", "r²SCAN+rVV10 relaxation in a fixed cell (36 atoms, 9 k-points, cell with vacuum, 5 steps): 5 s on one H100 GPU.", "r²SCAN+rVV10 relaxation in a fixed cell, 6 runs (cell with vacuum): from 59 s (24 atoms, 9 k-points, 6 steps) to 4.0 min (96 atoms, 4 k-points, 5 steps) on 16 vCPUs (Intel Xeon), summing to 13 min.", "r²SCAN+rVV10 single point with band energies, 3 runs (cell with vacuum): from 86 s (36 atoms, 9 k-points, bands at 20 k-points) to 11 min (96 atoms, 4 k-points, bands at 12 k-points) on 16 vCPUs (Intel Xeon), summing to 15 min.", "r²SCAN+rVV10 single point with band energies, 2 runs (12 atoms, bands at 1 k-point): 28 s (3×3×3 k-mesh) and 36 s (36 k-points) on 4 vCPUs (Intel Xeon).", "HSE06 single point (12 atoms, 36 k-points): 39 s on 16 vCPUs (AMD EPYC).", "HSE06 single point, 4 runs (cell with vacuum): from 80 s (24 atoms, 4 k-points) to 2.5 min (24 atoms, 9 k-points) on 16 vCPUs (Intel Xeon), summing to 6.7 min.", "Together these used 18 vCPU-hours and 32 s of an H100.", "These runs were for 5 cuts of its faces together."]}}